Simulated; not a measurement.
{"formula": "Ca5Au", "space_group": "Pnma", "property": "Mössbauer parameters", "of": {"nucleus": "197Au"}, "method": {"name": "r²SCAN", "program": "dft", "known_error": "Those of linear gold(I) were 11 to 38% too small, and those of square-planar gold(III) up to 1.9 mm/s off, most of all where the measured one is near zero."}, "notes": ["Spin–orbit coupling is left out, which can move the gradients at and beside Au. In our tests it moved some heavy elements' by next to nothing, and Bi's in Bi₂Se₃ by over half.", "The line was fitted to shifts from −1.47 to +2.45 mm/s, so one outside that range may be further off."], "structure": {"cell": {"a": 7.729, "b": 16.552, "c": 6.878}, "sites": [["Ca", "4c", 0.1, 0.25, 0.1512], ["Ca", "8d", 0.0392, 0.6411, 0.3292], ["Ca", "8d", 0.1849, 0.5599, 0.8457], ["Au", "4c", 0.2596, 0.25, 0.5464]], "relaxed_in": "r²SCAN", "starting_structure": "a guess, made by putting other elements into another crystal's structure, and relaxing or resizing it with learned potentials"}, "values": {"sites": {"Au": {"isomer_shift_mm_per_s": null, "quadrupole_splitting_mm_per_s": -1.71, "Vzz_1e21_V_per_m2": -15.3, "asymmetry": 0.56, "Vzz_axis": "along b"}}}, "ground_state": {"method": "r²SCAN", "program": "dft", "energy_above_hull_meV_per_atom": null, "magnetic_order": null}, "notes_on_the_results": {"notes": ["The parameters are for atoms at rest. Velocities are for the γ ray of 77.3 keV. The splitting has the sign of eQVzz, for the ground level's tabulated quadrupole moment Q of +547 mb (Stone, IAEA, INDC(NDS)-0833, 2021).", "At Au the isomer shift comes out as +7.09 mm/s.", "By Löwdin's projections in the DFT code, Au's d orbitals hold 9.67 electrons, and dxy + dx²−y² − (dxz + dyz)/2 − dz² is −0.01, with z along the axis of Vzz. These counts move charge from anions to cations, so they compare only between sites with like neighbours, and to about 0.03 electron. A positive imbalance makes Vzz more positive, but uneven p orbitals, which aren't counted, often outweigh it.", "The isomer shift is against a source in Pt, from the density at the nucleus by a straight line that is fitted to the measured shifts of 12 sites. It misses those by nearly a fifth of their range, so the shift isn't given as a value.", "The remaining notes are on the crystal's structure and ground state.", "We don't give the energy above the hull, which is in doubt."]}, "run_times": {"this_property": ["r²SCAN single point with electric field gradients (24 atoms, 216 k-points): 3.9 min on 4 vCPUs (Intel Xeon).", "r²SCAN single point with electric field gradients on a coarser k-mesh as a check (24 atoms, 147 k-points): 2.8 min on 4 vCPUs (Intel Xeon).", "r²SCAN single point (24 atoms, 147 k-points): 54 s on 16 vCPUs (Intel Xeon).", "Together these used 41 vCPU-minutes."]}}